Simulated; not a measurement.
{"formula": "GaAlSb2", "space_group": "P-4m2", "property": "point defect", "of": {"defect": "Mg on Ga's site"}, "method": {"name": "DD-RSH-CAM supercell at one k-point, with the atoms relaxed from where r²SCAN+rVV10 left them after a search in PBEsol, and corrected for its size, with r²SCAN+rVV10's changes of energy in a larger supercell of 96 atoms", "program": "VASP 6.6.1, with our DFT code for the band gap and the permittivities, and pydefect 0.10.1 for the correction", "known_error": "Four deep acceptors' levels were 0.4 to 1.2 eV deeper than measured; those tests had no larger supercell and no relaxation in the hybrid."}, "notes": ["Charges from +1 to −1 were calculated, in a supercell of 48 atoms whose images lie 11.5 Å apart. There, at one mean-value k-point, away from Γ, VASP relaxed seven defect structures with PBEsol, and then, with r²SCAN+rVV10, the best at each charge that the defect held. A relaxation stops, often at its first step in the second functional, once it is predicted to gain under 4 meV more in the first or 8 meV in the second, and that gain is counted. One that runs out of steps may have up to 50 meV left. The size correction (after Kumagai and Oba) uses a static permittivity of 13.6.", "Only the nearest neighbours are listed, so longer bonds may be left out.", "A shallow level's depth isn't the hybrid's own, since the model takes its mass and permittivity from the study in r²SCAN.", "The remaining notes are on the crystal's structure and ground state.", "Without spin–orbit coupling, a narrow gap in r²SCAN+rVV10 of a compound of Sb, Te, Hg or Tl can be too wide as well as too narrow.", "With spin–orbit coupling a gap in r²SCAN+rVV10 is usually too narrow, so it needn't be nearer the real one than the gap without."], "caution": "Some of these results are doubtful; see the notes after them.", "values": {"host_band_gap_eV": 1.16, "stable_charges": [0, -1], "transition_levels": [{"charges": "0/-1", "above_valence_band_eV": 0.02, "below_conduction_band_eV": 1.14, "kind": "shallow acceptor"}]}, "structure": {"cell": {"a": 4.338, "c": 6.129}, "sites": [["Ga", "1a", 0, 0, 0], ["Al", "1c", 0.5, 0.5, 0.5], ["Sb", "2g", 0, 0.5, 0.2487]], "relaxed_in": "r²SCAN+rVV10", "starting_structure": "an ordered model of a disordered alloy, made by putting other elements into a structure from the Materials Project or the Crystallography Open Database and relaxing it with the learned potential PET-OMat"}, "ground_state": {"method": "r²SCAN+rVV10", "program": "our DFT code", "energy_above_hull_meV_per_atom": 4, "magnetic_order": "none"}, "notes_on_the_results": {"notes": ["VASP then relaxed the perfect cell and two of the defect's structures in DD-RSH-CAM, on the same lattice but without dispersion forces. The perfect cell's atoms moved by up to 0.02 Å, which gained 0.02 eV, and the defect's structures were given the same moves beforehand. The valence-band top is the perfect cell's highest level, moved by r²SCAN's step from its k-point to the true top. The gap of 1.16 eV is DD-RSH-CAM's by our DFT code on r²SCAN's structure, less the 0.01 eV by which relaxing narrowed it at the cell's k-point. These values leave out spin–orbit coupling, which narrows the ground state's gap by 0.21 eV. DD-RSH-CAM's share of exact exchange falls from 100% at short range to 8% at long range, which is the inverse of the crystal's electronic permittivity, and is half way between at 0.4 Å.", "With r²SCAN+rVV10, VASP also relaxed the states that are stable or nearly so in a larger supercell, of 96 atoms whose images lie 15.0 Å apart, and corrected them likewise. That changed their energies by −0.01 eV at −1. DD-RSH-CAM wasn't run in that cell, and its energies at those charges are given the same changes.", "As the Fermi level rises through the gap, the defect's charge goes from 0 to −1. (0/−1) is shallow: no deeper state of its hole was found, and a hydrogen-like model with a calculated band mass of 0.3 free-electron masses binds it by roughly 0.022 eV. No positive state was found to be stable in the gap.", "Counting from the valence-band top, the study from r²SCAN+rVV10's energies, in HSE06's gap of 1.1 eV, has (0/−1) shallow, about 0.022 eV from the valence-band top by a hydrogen-like model.", "At a charge of −1, it has 4 Sb at 2.74 Å, where Ga had 4 Sb at 2.66 Å.", "In DD-RSH-CAM some of the charge is in a band at a charge of 0, so that state is left out.", "The defect's own relaxation in DD-RSH-CAM gained 0.01 eV at −1.", "These further numbers aren't settled. A state at a charge of 0 isn't counted, since some of the charge is in a band. If it is counted, then by DD-RSH-CAM's own states, at 0 and −1, (0/−1) lies 0.18 eV above the valence-band top. The energy of so spread a hole depends on the cell. At its one k-point, the perfect crystal's highest filled level lies 0.16 eV below the valence-band top, and the hole gains up to 0.14 eV by exchange with itself.", "Another form of this crystal is 1 meV per atom lower, so this one may be unstable to a distortion that this supercell can't hold."]}, "run_times": {"this_property": ["Our DFT code, r²SCAN DFPT permittivity and Born charges with their ground state (4 atoms, 245 k-points, 1,568-point k-mesh for the density and further k-points of its own for the field's response): 80 s on 4 vCPUs (AMD EPYC).", "Our DFT code, RPA@r²SCAN dielectric matrix at one q-point with its ground state (4 atoms, 4 k-points, 1,035 empty bands, 150 eV screening cutoff): 10 s on 16 vCPUs (AMD EPYC).", "Our DFT code, DD-RSH-CAM single point (4 atoms, 108 k-points): 14 s on 16 vCPUs (AMD EPYC).", "Our DFT code, DD-RSH-CAM's screened stand-in single point with band energies (4 atoms, 108 k-points, bands at 2 k-points): 18 s on 16 vCPUs (Intel Xeon).", "Our DFT code, r²SCAN single point, 2 runs (4 atoms): 5 s (72 k-points) and 13 s (360 k-points) on 4 vCPUs.", "Our DFT code, r²SCAN single point with band energies, 5 runs (4 atoms, 245 k-points): from 7 s (bands at 7 k-points) to 17 s (bands at 100 k-points) on 4 vCPUs, summing to 53 s.", "Our DFT code, HSE06 single point with band energies (4 atoms, 108 k-points, bands at 2 k-points): 31 s on 16 vCPUs (Intel Xeon).", "Our DFT code, r²SCAN DFPT Γ-point phonons, permittivity and Born charges with their ground state (4 atoms, 245 k-points, 1,568-point k-mesh for the density and further k-points of its own for the field's response): 66 s on 16 vCPUs (Intel Xeon).", "pydefect, finite-size charge corrections, 8 runs: 2 to 3 s each on 4 vCPUs, summing to 17 s.", "Its runs, timed or not, include those on the perfect crystal, and the semilocal search for the defect's structures."]}}